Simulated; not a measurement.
{"formula": "WRh6Sn", "space_group": "P4/mmm", "property": "orbital make-up of the electronic states", "method": {"name": "r²SCAN, with Löwdin's projections of the states", "program": "our DFT code", "known_error": "In our tests on 61 crystals, our DFT code and VASP agreed within 0.05 eV on a centre and 1 point on a share nine times in ten, but another choice of orbitals often changes a share by 10 to 60% of itself, and typically moves a centre by 0.1 eV, or by 0.3 for an early metal's d and 0.7 for a metal's p."}, "notes": ["Our DFT code projects the states on free atoms' orbitals, made orthogonal by Löwdin's method, and our own script averages over energy, so counts and shares are approximate.", "A shell's centre is the mean energy of the middle 80% of its filled states, over all its element's atoms, and its marks are the means around their 10% and 90% points. Its count includes its share of the bonds, so a formally empty shell has one too.", "Energies are from the Fermi level, and states are counted down to −12 eV, or −17 for W 5d, Sn 5s and Sn 5p. A shell may have gaps between its marks, so its centre is a mean and needn't be a level. Weight in a distant band can pull a mark far out, and the centre too.", "Densities of states are of both spins, and are converged to about 5%, except beside narrow peaks and in dips. Those at the Fermi level are averaged over about 0.1 eV, so beside a steep edge they take in its tail.", "The rest of the states lies in shells that aren't named, such as most elements' outer s, or in no orbital, as between the atoms. Most metals' empty p shells aren't projected on, so their neighbours' counts and shares take in part of that weight.", "These states are calculated without spin–orbit coupling, which would split Sn 5p and W 5d."], "structure": {"cell": {"a": 3.873, "c": 7.783}, "sites": [["W", "1a", 0, 0, 0], ["Rh", "1c", 0.5, 0.5, 0], ["Rh", "1d", 0.5, 0.5, 0.5], ["Rh", "4i", 0, 0.5, 0.2363], ["Sn", "1b", 0, 0, 0.5]], "relaxed_in": "r²SCAN", "starting_structure": "a calculated one from the Alexandria database"}, "values": {"filled_shells": {"W 5d": {"electrons_per_atom": 4.7, "centre_eV": -3.58, "lower_mark_eV": -5.7, "upper_mark_eV": -1.1}, "Rh 4d": {"electrons_per_atom": 8.2, "centre_eV": -2.93, "lower_mark_eV": -5.3, "upper_mark_eV": -0.8}, "Sn 5s": {"electrons_per_atom": 1.4, "centre_eV": -8.16, "lower_mark_eV": -9.9, "upper_mark_eV": -1.7}, "Sn 5p": {"electrons_per_atom": 2.5, "centre_eV": -4.35, "lower_mark_eV": -6.2, "upper_mark_eV": -1.6}}, "states_at_the_fermi_level_per_eV_per_atom": 0.56, "mean_states_per_eV_per_atom_in_ranges_from_the_fermi_level": {"−1.5 to 0 eV": 1.17, "−0.3 to 0 eV": 0.62, "0 to 0.3 eV": 0.54, "0 to 1.5 eV": 0.65}, "shares_at_the_fermi_level_percent": {"Rh 4d": 73, "W 5d": 10, "Sn 5p": 3, "Sn 5s": 1, "the rest": 13}, "states_at_the_fermi_level_per_eV_per_atom_of_its_element": {"W 5d": 0.45, "Rh 4d": 0.54, "Sn 5s": 0.034, "Sn 5p": 0.15}}, "ground_state": {"method": "r²SCAN", "program": "our DFT code", "energy_above_hull_meV_per_atom": 0, "magnetic_order": "none"}, "notes_on_the_results": {"notes": ["Within 1.5 eV of the Fermi level the density of states, per eV and atom and averaged over about 0.1 eV, is highest (1.89) at −1.30 eV. Within 1.5 eV of the Fermi level it is lowest (0.46) at +0.75 eV."]}, "run_times": {"this_property": ["Our DFT code, r²SCAN single point with density of states (8 atoms, 405 k-points, 2,601-point k-mesh for the density of states): 12 s on 16 vCPUs (AMD EPYC)."]}}